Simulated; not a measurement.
{"formula": "Y2NiTe", "space_group": "Cmcm", "property": "relaxed structure and formation energy", "method": {"name": "r²SCAN", "program": "dft", "known_error": "On compounds other than oxides and halides in our tests, it missed measured formation enthalpies by 0.06 eV per atom and volumes by 1.6% on average. Its competing phases and elements may have used any of our builds. Put on one zero, their energies agreed within 0.13 meV per atom in nine of ten, but about one magnetic run in fifty ended in another state."}, "notes": ["A learned potential took the relaxation's first steps, and DFT finished it. No distortion of lower symmetry was looked for, except any that an order of spins or orbitals brings, so the crystal may be unstable against one.", "The values with spin–orbit coupling rest on a further run, with no atom moved. All the others leave it out.", "The hull is built from a list of measured and predicted phases of these elements, in the same method. Most of those were relaxed by a learned potential and then loosely by DFT, which in a few left the potential's cell as it was.", "In our tests the cohesive energies of 22 transition metals missed by 0.4 eV per atom on average, and a compound carries its elements' errors in proportion.", "The states at the Fermi level are averaged over about 0.1 eV.", "A label such as Y1 counts that element's sites, in the structure's order.", "The formation energy is relative to hcp Y (ferromagnetic in r²SCAN, unlike the real metal; the moments lower that metal by about 40 meV per Y atom), ferromagnetic fcc Ni and trigonal Te.", "Our list of phases has no other structure of this formula, so none was compared."], "structure": {"cell": {"a": 4.066, "b": 22.39, "c": 4.374}, "sites": [["Y", "4c", 0, 0.0548, 0.25], ["Y", "4c", 0, 0.3445, 0.25], ["Ni", "4c", 0, 0.4683, 0.25], ["Te", "4c", 0, 0.1936, 0.25]], "relaxed_in": "r²SCAN", "before_relaxation": {"source": "a calculated one from the Alexandria database", "space_group": "Cmcm", "cell": {"a": 4.057, "b": 22.601, "c": 4.361}, "sites": [["Y", "4c", 0, 0.0564, 0.25], ["Y", "4c", 0, 0.3431, 0.25], ["Ni", "4c", 0, 0.4683, 0.25], ["Te", "4c", 0, 0.1951, 0.25]]}}, "values": {"formation_energy_eV_per_atom": -0.922, "energy_above_hull_meV_per_atom": 76, "cohesive_energy_eV_per_atom": 4.71, "band_gap_eV": 0.0, "states_at_fermi_level_per_eV_per_atom": 0.59, "unenhanced_sommerfeld_coefficient_mJ_per_K2_per_mol_of_atoms": 1.4, "density_g_per_cm3": 6.07, "volume_Å3_per_atom": 24.89, "magnetic_order": "none", "formation_energy_with_spin_orbit_eV_per_atom": -0.918, "band_gap_with_spin_orbit_eV": 0.0, "states_at_fermi_level_with_spin_orbit_per_eV_per_atom": 0.59, "dimensions_of_bonding": 3, "is_polar": false, "nearest_neighbours_Å": {"Ni–Ni": 2.61, "Y–Ni": 2.77, "Y–Te": 3.11}, "neighbours": {"Y1": "6 Ni (2 at 2.81 and 4 at 3.03 Å), 1 Te at 3.11 Å and 2 Y at 3.29 Å", "Y2": "1 Ni at 2.77 Å and 5 Te (4 at 3.11 and 1 at 3.38 Å)", "Ni": "2 Ni at 2.61 Å and 7 Y (1 at 2.77, 2 at 2.81 and 4 at 3.03 Å)", "Te": "6 Y (5 at 3.11 and 1 at 3.38 Å) [TeY₆ octahedron, angles 74 to 106°]"}, "lowest_mixture_of_other_formulas": [{"formula": "Y6NiTe5", "space_group": "C2/m", "share_of_atoms": 0.6, "formation_energy_eV_per_atom": -1.414, "structure_is_by_analogy": true}, {"formula": "YNi", "space_group": "Pnma", "share_of_atoms": 0.4, "formation_energy_eV_per_atom": -0.374, "structure_is_from": "the Materials Project"}], "energy_above_that_mixture_meV_per_atom": 76}, "notes_on_the_results": {"notes": ["Through its 1 Te, Y1 shares corners with 5 Y (Y–Te–Y 74 to 180°). Through its 5 Te, Y2 shares edges with 8 Y, and corners with 9 Y (Y–Te–Y 74 to 180°). That count leaves out Ni.", "No lower state came from starting with parallel or opposed spins. The first, coarse run had moments, which died in the relaxation."]}, "run_times": {"relaxation_and_ground_state": ["The learned potential PET-OMat, first guess at the structure, which DFT may not use (8 atoms): 9 s on 4 vCPUs (AMD EPYC).", "r²SCAN single point, 7 runs (8 atoms): from 12 s (160 k-points, light settings) to 45 s (160 k-points, spin-polarised, light settings) on 4 vCPUs (AMD EPYC), summing to 2.7 min.", "r²SCAN single point, 4 runs (16 atoms, 80 k-points, spin-polarised, light settings): 19 to 78 s each on 16 vCPUs, summing to 2.5 min.", "r²SCAN relaxation, 2 runs (8 atoms, 243 k-points, spin-polarised, 6 steps): 20 to 24 s each on 16 vCPUs (AMD EPYC).", "r²SCAN single point with band energies (8 atoms, 240 k-points, bands at 254 k-points): 16 s on 16 vCPUs (AMD EPYC).", "r²SCAN single point with density of states (8 atoms, 100 k-points, 800-point k-mesh for the density of states): 20 s on 4 vCPUs (AMD EPYC).", "r²SCAN+SOC single point with density of states (8 atoms, 100 k-points, 800-point k-mesh for the density of states): 23 s on 16 vCPUs (Intel Xeon).", "Together these used 74 vCPU-minutes."]}}